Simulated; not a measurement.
{"property": "capture of carriers at a defect's level", "host": "β-Ga₂O₃", "formula": "Ga2O3", "space_group": "C2/m", "defect": "P on a site of O", "symbol": "P_O", "level": "(+5/+4)", "lies_on": "site 2 of O's 3 kinds (4 Ga at a mean 2.01 Å in the crystal)", "series": ["Capture at the levels of P_O in β-Ga₂O₃", "Capture at the (+5/+4) level of P_O in β-Ga₂O₃, alone and with a neighbouring defect", "Capture at the (+5/+4) level of defects on a site of O in β-Ga₂O₃", "Capture at the (+5/+4) level of P on an anion's site, in several hosts"], "method": "Every value is calculated by DFT, and not measured, in our plane-wave PAW DFT code. Each is under its method's name: the screened hybrid HSE06; DD-r²SCAN, which is r²SCAN with a share of 1/ε∞ = 0.265 of unscreened exact exchange; the middle-range hybrid HISS; or plain r²SCAN, whose gap is too narrow. The cell has 170 sites, on r²SCAN's lattice, with one mean-value k-point and smooth cutoffs centred on 510 eV (HSE06 and HISS) and 540 eV (DD-r²SCAN and r²SCAN). Each charge's start came from a search of many sites, shapes and spins in r²SCAN and HSE06. HSE06 relaxed those starts. To find two states that a downhill path joins, one charge's structure is then given the other charge and relaxed. Each method relaxed both states at those spins, and followed each along the line through the minima, with closed shells kept unpolarised. Lower electronic states were searched for at both minima's structures, and not at the other points. The points take a looser SCF tolerance than the default, which moved a test's energy by under 0.2 meV. Where the carrier leaves its orbital on the defect, the difference of the two curves is extended as a straight line. Levels have Kumagai and Oba's correction (Phys. Rev. B 89, 195205), and count from that method's own band edges. The ions beyond the cell are added, as a second vibration that a point charge displaces, to the relaxation energies, Huang–Rhys factors, light, barriers and cross-sections. Cross-sections follow Alkauskas, Yan and Van de Walle (Phys. Rev. B 90, 075202), on each method's anharmonic curves. All take HSE06's electron–phonon coupling with the bands within 26 meV of the edge, uncorrected for the cell's charge, and a point charge's Sommerfeld factor at HSE06's harmonic mean mass. That analysis is by our own code. There is no spin–orbit coupling, dispersion term, vibrational entropy or narrowing of the gap by vibrations.", "lab_check": {"result": "This kind missed most of the marks that were set before it was compared with measurements. Only its levels passed. The figures are HSE06's, mostly for Si, Ge and GaN, and no gate oxide or silicon nitride was checked.", "levels": "Passed in HSE06 and DD-r²SCAN, and missed in the other two. 55 of 57 were found, and missed by 0.13 eV on average (10% of the gap), and by up to 0.67. DD-r²SCAN's missed by 0.13, HISS's by 0.18 and r²SCAN's by 0.28. Differences within a host missed by 0.14 eV, which is 90% of their mean size, though those over 0.2 eV had the right sign in 93% of pairs. The only three in oxides (Ga₂O₃ and ZnO) were all about 0.4 eV too shallow (34 to 71% of their depth). HSE06's gaps of GaN and AlN are 8% too narrow, and the other hybrids' 5 to 16% too wide. Oxides' gaps may be further off.", "relaxation_energies": "Missed. 20 were too large by 0.17 eV on average (53% of the measured mean), as an offset and not a factor, and the other hybrids' were larger still. In GaN about 0.07 eV of that comes from how the measured ones are defined. Changes within a host were good to 28%, and those over 0.1 eV had the right sign in 96% of pairs. Ten phonon energies were 37% too low, largely as they leave out the ions beyond the cell.", "light": "Missed. All 16 energies were too low, by 0.45 eV on average (17%; DD-r²SCAN's missed by 12% and HISS's by 11%) and by up to 1.3 in ZnO, though changes over 0.2 eV within a host all had the right sign. Ten widths in GaN were within 11% on average, but their order was unreliable.", "cross_sections": "Missed badly. 30 of 44 got a value. The 16 that release under three times their relaxation energy were off by a median factor of 10, and by up to 10⁵. The other 14 were off by a median factor of about 6,000, and by up to 10¹⁰ or more, nearly all too low, as were all 7 at attractive centres.", "barriers": "Missed. The cross-sections' own had a value for only 11, which missed by 0.02 eV on average, or as much as their size. Of the 16 classical barriers on the curves, 8 were under 0.1 eV, and the rest were 0.12 to 2.3 eV. So a high barrier or a small cross-section here doesn't show that the real capture is slow."}, "known_error": "A random sample, of 69 levels of 25 defects, was repeated in HSE06 in a cell about twice as large, at one k-point. In gaps over 2 eV the levels moved by 0.3% of the gap on average, the relaxation energies by 1.5% of their mean and the barriers by 5% of theirs. In narrower gaps those were 1.3%, 7% and 27%, the last mostly in a few cases. Cross-sections typically moved under twofold, but at worst by over 10⁵ (in Ge). By the later, fuller set of those repeats, about one in nine distances between the minima, and one in seven Huang–Rhys factors, moved by 10% or more. Searching 26 crossings in all coordinates changed their barriers by about 20% of their mean, and lowered 5 by over 0.1 eV. In a small cell, VASP's HSE06 repeated 172 sums of the two relaxation energies to 0.3% of their mean in the wider gaps, and to 0.5% in the narrower. In one more it ended in another electronic state, and was 55% higher. A barrier that rests on an extended curve is rough. Searching 47 defects again, with three times the random moves, found a state that was over 0.1 eV lower at 5 of their 154 stable charges (3%), all in oxides.", "definitions": "Q is the mass-weighted distance along the straight line from the higher charge's minimum (x = 0) to the lower's (x = 1). A charge's relaxation energy is its energy at the other's structure above its own minimum. Its phonon energy is from the cell's curvature along Q about that minimum, and its Huang–Rhys factor counts the phonons in its relaxation. A barrier on the curves is the least classical energy at which the two states meet, with the carrier at its band's edge. Tunnelling or a crossing off the line can make a real activation energy far lower, and a repulsive centre's field adds to it. Marcus's is (released − λ)²/4λ, for the mean relaxation energy λ, where the two are within twofold. A capture is inverted if it releases more than the final charge's relaxation energy. Light's energies are vertical ones, between the level and that band's edge. They're given where they lie in the gap and both charges keep the carrier on the defect, and don't show that it glows. A width is at half height, for a Gaussian. It takes one vibration along the line for all those in the cell, and so is narrower than they would give wherever soft and stiff ones both take part. A cross-section is for direct capture by many phonons alone, into one final structure, and is the coefficient over √(3kT/m), with the density-of-states mass. It leaves out capture through excited or hydrogen-like states, other vibrations, Auger capture and light, so a real one can be far larger. The carrier is taken to be in its band, though many oxides trap holes by themselves. A host's atom between the sites, with an empty site beside it, has sometimes just swung aside by about 1 Å, with its bonds whole. A small v is a vacancy.", "notes_with_values_in_HSE06_unless_they_name_another_method": ["In this host HSE06 traps a hole with no defect, about 0.24 eV from its band's edge. So a defect binds one only by as much as its level is deeper than that.", "Some of these results are doubtful; see the notes after them."], "band_gap_eV": {"HSE06": 4.21, "DD-r²SCAN": 5.54, "HISS": 5.39, "r²SCAN": 3.02}, "level_above_valence_band_eV": {"HSE06": 2.86, "DD-r²SCAN": 3.5, "HISS": 3.5, "r²SCAN": 1.88}, "distance_between_the_minima_u½Å": {"HSE06": 4.12, "DD-r²SCAN": 4.23, "HISS": 4.28, "r²SCAN": 4.12}, "longest_move_of_an_atom_Å": {"HSE06": 0.42, "DD-r²SCAN": 0.45, "HISS": 0.47, "r²SCAN": 0.4}, "part_of_each_relaxation_energy_from_ions_beyond_the_cell_eV": 0.3, "states": [{"charge": 5, "net_spin_μB": 0, "structure_in_HSE06": "One Ga lies between the sites, with 4 O at 1.80 to 1.98 Å. One Ga lies between the sites, with 4 O at 1.78 to 2.03 Å. One P lies between the sites, with 3 O at 1.59 to 1.66 Å. A 4-fold site of Ga is empty, 1.15 Å from the Ga, 4.27 Å from the Ga and 1.85 Å from the P. A 6-fold site of Ga is empty, 4.39 Å from the Ga, 1.13 Å from the Ga and 1.71 Å from the P. A 4-fold site of O is empty, 2.99 Å from the Ga, 2.70 Å from the Ga and 1.73 Å from the P.", "relaxation_energy_eV": {"HSE06": 2.32, "DD-r²SCAN": 2.45, "HISS": 2.57, "r²SCAN": 2.09}, "phonon_energy_meV": {"HSE06": 56, "DD-r²SCAN": 61, "HISS": 63, "r²SCAN": 52}, "Huang_Rhys_factor": {"HSE06": 40.0, "DD-r²SCAN": 39.0, "HISS": 40.0, "r²SCAN": 38.0}}, {"charge": 4, "net_spin_μB": 1, "structure_in_HSE06": "One Ga lies between the sites, with 4 O at 1.81 to 2.12 Å and 1 P at 2.41 Å. One P lies between the sites, with 2 O at 1.58 Å and 1 Ga at 2.41 Å. A 6-fold site of Ga is empty, 1.07 Å from the Ga and 1.37 Å from the P. A 4-fold site of O is empty, 2.59 Å from the Ga and 1.62 Å from the P. The two empty sites are 2.01 Å apart. Those two atoms are 2.41 Å apart. Of the host's other atoms, these have drawn together: Ga–Ga from 3.62 to 2.79 Å and Ga–O from 3.30 to 2.06 Å.", "relaxation_is_a_rough_one_from_an_extended_curve_in": "HSE06, DD-r²SCAN, HISS and r²SCAN", "relaxation_energy_eV": {"HSE06": 1.81, "DD-r²SCAN": 2.06, "HISS": 1.93, "r²SCAN": 1.61}, "phonon_energy_meV": {"HSE06": 34, "DD-r²SCAN": 37, "HISS": 37, "r²SCAN": 33}, "Huang_Rhys_factor": {"HSE06": 48.0, "DD-r²SCAN": 52.0, "HISS": 47.0, "r²SCAN": 44.0}}], "electron_capture": {"reaction": "P_O(+5) + e⁻ → P_O(+4)", "centre": "attractive", "energy_released_eV": {"HSE06": 1.35, "DD-r²SCAN": 2.04, "HISS": 1.89, "r²SCAN": 1.14}, "barrier_rests_on_an_extended_curve_in": "HSE06, DD-r²SCAN, HISS and r²SCAN", "barrier_on_the_curves_eV": {"HSE06": 0.06, "DD-r²SCAN": 0.0, "HISS": 0.0, "r²SCAN": 0.06}, "Marcus's_barrier_eV": {"HSE06": 0.06, "DD-r²SCAN": 0.0, "HISS": 0.01, "r²SCAN": 0.07}, "absorbed_light_that_frees_the_carrier_eV": {"HSE06": 3.67, "DD-r²SCAN": 4.49, "HISS": 4.46}, "doubts_on_the_cross_section": "A value over 1.6e-13 cm² passes what s-wave scattering allows at 300 K, so it only shows that the capture is very fast.", "direct_multiphonon_cross_section_at_300_K_cm²": {"HSE06": 6.4e-14, "DD-r²SCAN": 3.6e-13, "HISS": 4e-13, "r²SCAN": 5.4e-14}, "its_range_among_the_hybrids_in_decades": 0.8, "in_HSE06": {"coupling_eV_per_u½Å": 0.021, "coupling_taken_at": "P_O(+4)", "Sommerfeld_factor_at_300_K": 38.0, "coefficient_at_300_K_cm³_per_s": 1.4e-06, "cross_section_cm²": {"150 K": 9.6e-14, "450 K": 5.4e-14}, "its_activation_energy_near_300_K_eV": -0.01}}, "hole_capture": {"reaction": "P_O(+4) + h⁺ → P_O(+5)", "centre": "repulsive", "energy_released_eV": {"HSE06": 2.86, "DD-r²SCAN": 3.5, "HISS": 3.5, "r²SCAN": 1.88}, "barrier_on_the_curves_eV": {"HSE06": 0.07, "r²SCAN": 0.01}, "Marcus's_barrier_eV": {"HSE06": 0.08, "DD-r²SCAN": 0.17, "HISS": 0.17, "r²SCAN": 0.0}, "emitted_light_eV": {"HSE06": 0.54, "DD-r²SCAN": 1.05, "HISS": 0.93}, "its_width_at_0_K_eV": {"DD-r²SCAN": 0.55, "HISS": 0.55}, "doubts_on_the_cross_section": "In HSE06 the curves cross close to the minimum at which the coupling was taken, where a coupling that is linear in the move vanishes, so the cross-section may be off tenfold or more, mostly by being too small. A point charge overstates the repulsion of so heavy or weakly screened a carrier.", "direct_multiphonon_cross_section_at_300_K_cm²": {"HSE06": "under 1e-24", "DD-r²SCAN": "under 1e-24", "HISS": "under 1e-24"}, "in_HSE06": {"coupling_eV_per_u½Å": 0.016, "coupling_taken_at": "P_O(+4)", "Sommerfeld_factor_at_300_K": 2.2e-15}}, "agreement_between_methods": {"the_level_lies": {"in the gap's upper half": "HSE06, DD-r²SCAN, HISS and r²SCAN"}, "the_lower_barrier_on_the_curves_is": {"neither, within 0.05 eV or both too high": "HSE06", "the electron's": "DD-r²SCAN and HISS", "the hole's": "r²SCAN"}, "the_electron's_capture_is": {"not inverted": "HSE06, DD-r²SCAN, HISS and r²SCAN"}, "the_hole's_capture_is": {"inverted": "HSE06, DD-r²SCAN and HISS", "not inverted": "r²SCAN"}, "range_of_λ_among_the_hybrids_as_percent_of_its_mean": 9}, "atoms_in_HSE06": {"orbital_that_takes_the_carrier": "By Löwdin's projections at x = 0.5 and one k-point, which can make like atoms differ, it has 32% on P1 (mostly p), 18% on Ga2 (mostly p), 9% on O3 (mostly p), 7% on O1 (mostly p) and 7% on O2 (mostly p), and 3% on the half of the atoms that is furthest from the defect.", "bonds_and_near_distances_that_change_most_Å_from_+5_to_+4": ["O3–P1 1.662 → 2.418", "Ga2–P1 2.835 → 2.409", "Ga5–O3 2.342 → 1.977", "O3–Ga4 2.301 → 1.967", "Ga2–O10 2.027 → 2.121", "Ga1–O3 1.903 → 1.823"], "columns": "atom | place at x = 0, in Å from the defect's middle | move to x = 1, in Å | moments at x = 0 and 1, in μB | Bader charges likewise", "nearest_atoms": ["Ga1 | 2.58 0.01 -0.94 | -0.16 -0.01 0.03 | 0.00 0.03 | 1.98 1.95", "Ga2 | -2.47 0.00 1.00 | 0.12 0.00 0.01 | 0.00 0.14 | 1.95 1.81", "P1 | -0.25 -0.01 -0.77 | -0.26 0.00 0.23 | 0.00 0.39 | 2.35 1.69", "O1 | -1.12 1.26 -1.16 | 0.04 0.05 -0.04 | 0.00 0.10 | -1.49 -1.48", "O2 | -1.10 -1.28 -1.17 | 0.03 -0.04 -0.03 | 0.00 0.10 | -1.49 -1.48", "O3 | 0.94 0.00 -1.92 | 0.24 -0.01 -0.34 | 0.00 0.07 | -1.47 -1.30", "O4 | -3.67 -0.01 -0.32 | 0.01 0.00 0.06 | 0.00 0.02 | -1.31 -1.32", "O5 | 2.60 -1.54 -0.04 | -0.03 -0.02 0.01 | 0.00 0.01 | -1.32 -1.32", "O6 | 2.62 1.56 -0.03 | -0.03 0.00 -0.01 | 0.00 0.01 | -1.32 -1.32", "O7 | -1.85 1.58 1.68 | -0.03 0.06 0.07 | 0.00 0.04 | -1.32 -1.33", "O8 | -1.83 -1.58 1.68 | -0.03 -0.07 0.08 | 0.00 0.04 | -1.32 -1.33", "O9 | 4.56 0.01 -0.97 | -0.08 -0.01 0.00 | 0.00 0.00 | -1.33 -1.34", "O10 | -3.90 0.00 2.44 | -0.02 -0.01 0.01 | 0.00 0.00 | -1.35 -1.35", "Ga3 | 0.10 1.67 2.41 | -0.04 0.02 0.03 | 0.00 0.00 | 2.02 2.02", "Ga4 | 1.45 1.61 -3.49 | 0.02 -0.08 0.04 | 0.00 0.00 | 2.05 2.06", "Ga5 | 1.45 -1.64 -3.51 | 0.01 0.08 0.05 | 0.00 0.00 | 2.05 2.06"]}, "curves_in_HSE06": {"columns": "x | Q in u½Å | the cell's energy in eV above its own minimum, of P_O(+5) | of P_O(+4). Brackets mark a point that the curve leaves out, as one charge's electrons are changing their state there or before it, and a dash one that wasn't obtained.", "points": ["-0.46 | -1.89 | 2.676 | (3.346)", "-0.37 | -1.52 | 1.458 | (2.127)", "-0.27 | -1.09 | 0.624 | (1.290)", "-0.20 | -0.84 | 0.330 | (0.994)", "0.00 | 0.00 | 0.000 | (0.642)", "0.25 | 1.03 | 0.251 | (0.706)", "0.50 | 2.06 | 0.751 | 0.443", "0.75 | 3.09 | 1.344 | 0.130", "1.00 | 4.12 | 2.025 | 0.000", "1.27 | 5.22 | 2.933 | 0.195", "1.46 | 6.02 | 3.778 | 0.631", "1.67 | 6.86 | 4.917 | 1.432", "1.86 | 7.67 | 6.368 | 2.634"]}, "host_crystal": {"primitive_cell_Å": ["0.0000 3.0398 0.0000", "-1.3888 0.0000 5.6410", "6.1283 -1.5199 0.0022"], "supercell_matrix": [[-2, -2, -1], [-4, 1, 0], [1, -1, -2]], "nearest_image_Å": 12.6, "means_over_directions_in_r²SCAN": {"optical_permittivity": 3.78, "static_permittivity": 11.0, "mean_longitudinal_optical_phonon_meV": 80}, "masses_of_one_band_and_valley_in_HSE06": {"electron": {"density_of_states": 0.27, "harmonic_mean": 0.27}, "hole": {"density_of_states": 3.7, "harmonic_mean": 3.6}}}, "notes_on_the_results": {"notes_with_values_in_HSE06_unless_they_name_another_method": ["In P_O(+5), P has left its site.", "The search for starts, in HSE06 or r²SCAN, met a state well under its own lowest P_O(+5), at this charge or another, in which the host had rearranged further or another defect had formed. That state wasn't taken as a start.", "In P_O(+4), P has left its site.", "P_O(+4) is never the lowest charge (a negative U), by at least 0.64 eV: +5 and +3 are equal at 2.22 eV from the valence band's edge.", "The search for starts, in HSE06 or r²SCAN, met a state a little under its own lowest P_O(+4), at this charge or another, in which the host had rearranged further or another defect had formed. That state wasn't taken as a start.", "In HSE06, DD-r²SCAN, HISS and r²SCAN the charge correction of P_O(+5) is large or fits poorly, so the level is less sure.", "In HSE06, DD-r²SCAN, HISS and r²SCAN the charge correction of P_O(+4) is large or fits poorly, so the level is less sure.", "In DD-r²SCAN the carrier changes its orbital on the defect between the minima. The curves keep to one orbital, so barriers beyond that change are less sure."]}, "run_times": ["HSE06 relaxation and search for lower electronic states in our DFT code, 3 runs (170 atoms): 20 to 26 s each on one H100.", "HSE06 in our DFT code: both charges' relaxations, the points of both curves, and the searches for lower electronic states (170 atoms): 183 s on one H100.", "HSE06 relaxation of the perfect supercell, and band edges in the primitive cell, in our DFT code (170 atoms): 19 s on one H200.", "HSE06 electron–phonon couplings with the band edges in our DFT code (170 atoms): 113 s on one H100.", "DD-r²SCAN in our DFT code: both charges' relaxations, the points of both curves, and the searches for lower electronic states (170 atoms): 242 s on one H100.", "DD-r²SCAN relaxation of the perfect supercell, and band edges in the primitive cell, in our DFT code (170 atoms): 17 s on one H200.", "HISS in our DFT code: both charges' relaxations, the points of both curves, and the searches for lower electronic states (170 atoms): 233 s on one H100.", "HISS relaxation of the perfect supercell, and band edges in the primitive cell, in our DFT code (170 atoms): 51 s on one H200.", "r²SCAN in our DFT code: both charges' relaxations, the points of both curves, and the searches for lower electronic states (170 atoms): 945 s on 32 vCPUs (AMD EPYC 9755).", "r²SCAN relaxation of the perfect supercell, and band edges in the primitive cell, in our DFT code (170 atoms): 20 s on 32 vCPUs (AMD EPYC)."]}